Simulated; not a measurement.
{"formula": "CaLaRu2Si2", "space_group": "P4mm", "property": "Mössbauer parameters", "of": {"nucleus": "99Ru"}, "method": {"name": "r²SCAN", "program": "dft", "known_error": "In our tests its isomer shifts missed 11 measured ones by 0.06 mm/s on average, of a range of 1.9."}, "notes": ["The parameters are for atoms at rest. Velocities are for the γ ray of 89.4 keV. The coupling is eQVzz, for the excited level's tabulated quadrupole moment Q of +231 mb (Stone, IAEA, INDC(NDS)-0833, 2021).", "The isomer shift is against Ru metal, from the density at the nucleus by a straight line that is fitted to the measured shifts of 11 sites. Four of those are complex ions, which we calculated in salts of our own choice. We haven't compared this nucleus's calculated couplings with measured ones."], "structure": {"cell": {"a": 4.263, "c": 6.852}, "sites": [["Ca", "1a", 0, 0, 0], ["La", "1b", 0.5, 0.5, 0.3644], ["Ru", "2c", 0.5, 0, 0.6888], ["Si", "1a", 0, 0, 0.5209], ["Si", "1b", 0.5, 0.5, 0.8521]], "relaxed_in": "r²SCAN", "starting_structure": "a calculated one from the Open Quantum Materials Database"}, "values": {"sites": {"Ru": {"isomer_shift_mm_per_s": -0.29, "quadrupole_coupling_mm_per_s": 0.55, "Vzz_1e21_V_per_m2": 7.09, "asymmetry": 0.35, "Vzz_axis": "along c"}}}, "ground_state": {"method": "r²SCAN", "program": "dft", "energy_above_hull_meV_per_atom": 1, "magnetic_order": "none"}, "notes_on_the_results": {"notes": ["By Löwdin's projections, Ru's d orbitals hold 7.54 electrons, and dxy + dx²−y² − (dxz + dyz)/2 − dz² is −0.24, with z along the axis of Vzz. These counts move charge from anions to cations, so they compare only between sites with like neighbours, and to about 0.03 electron. A positive imbalance makes Vzz more positive, but uneven p orbitals, which aren't counted, often outweigh it."]}, "run_times": {"this_property": ["r²SCAN single point with electric field gradients (6 atoms, 3,136 k-points): 14 s on 16 vCPUs (AMD EPYC).", "r²SCAN single point with electric field gradients (6 atoms, 1,452 k-points): 29 s on 4 vCPUs (AMD EPYC).", "r²SCAN single point (6 atoms, 640 k-points): 18 s on 4 vCPUs (AMD EPYC).", "Together these used 6.9 vCPU-minutes."]}}